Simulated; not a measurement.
{"formula": "Ag2CuPO4", "space_group": "P1", "property": "infrared spectrum", "method": {"name": "r²SCAN, from the harmonic vibrations at Γ and the Born charges", "program": "dft", "known_error": "In our tests of r²SCAN on 200 measured infrared and Raman lines of 41 crystals, half of the frequencies were within 1.6% and nine in ten within 7%, soft ones worst, but no intensity was compared with a measurement."}, "notes": ["By symmetry, the optical modes are 21A, seen in both Raman and infrared spectra.", "Only a few kinds of bond are examined in naming a mode's motion, so it may also stretch others.", "The lines are at their harmonic, transverse frequencies. Stability away from Γ wasn't calculated. Intensities are areas, averaged over directions and for a mole of the formula as it's written. A relative one has the largest as 100. Only the main shares of the kinetic energy are given.", "The remaining notes are on the crystal's structure and ground state.", "r²SCAN binds monovalent Cu in oxides too weakly against divalent Cu and the metal, by about 0.1 eV for each Cu atom in our test against measurement. So it makes Cu₂O unstable against CuO and Cu, though the real one is stable.", "r²SCAN puts Cu's and Ag's filled d levels too high, so such a compound's gap is typically 0.8 to 1.5 eV too narrow, and can close."], "caution": "Some of these results are doubtful; see the notes after them.", "values": {"infrared_active_lines": 21, "strongest_line_cm-1": 1035, "its_intensity_km_per_mol": 1069, "total_intensity_km_per_mol": 4208, "highest_polar_longitudinal_frequency_cm-1": 1096, "lines": [{"frequency_cm-1": 58, "symmetry": "A", "relative_intensity": 0, "raman_active": true, "kinetic_energy": "Ag 93%"}, {"frequency_cm-1": 74, "symmetry": "A", "relative_intensity": 2, "raman_active": true, "kinetic_energy": "Ag 55%, O 25%, Cu 15%"}, {"frequency_cm-1": 80, "symmetry": "A", "relative_intensity": 1, "raman_active": true, "kinetic_energy": "Ag 69%, O 16%"}, {"frequency_cm-1": 85, "symmetry": "A", "relative_intensity": 3, "raman_active": true, "kinetic_energy": "Ag 73%, O 20%"}, {"frequency_cm-1": 110, "symmetry": "A", "relative_intensity": 3, "raman_active": true, "kinetic_energy": "Cu 36%, Ag 34%, O 24%"}, {"frequency_cm-1": 121, "symmetry": "A", "relative_intensity": 5, "raman_active": true, "kinetic_energy": "O 48%, Ag 32%"}, {"frequency_cm-1": 145, "symmetry": "A", "relative_intensity": 7, "raman_active": true, "kinetic_energy": "Cu 49%, O 34%"}, {"frequency_cm-1": 163, "symmetry": "A", "relative_intensity": 6, "raman_active": true, "kinetic_energy": "O 39%, Ag 37%, Cu 18%"}, {"frequency_cm-1": 176, "symmetry": "A", "relative_intensity": 5, "raman_active": true, "kinetic_energy": "O 48%, Cu 37%"}, {"frequency_cm-1": 218, "symmetry": "A", "relative_intensity": 6, "raman_active": true, "kinetic_energy": "O 67%, Cu 17%"}, {"frequency_cm-1": 248, "symmetry": "A", "relative_intensity": 7, "raman_active": true, "kinetic_energy": "O 86%", "motion": "turns PO₄ groups"}, {"frequency_cm-1": 346, "symmetry": "A", "relative_intensity": 15, "raman_active": true, "kinetic_energy": "O 59%, Cu 31%"}, {"frequency_cm-1": 402, "symmetry": "A", "relative_intensity": 1, "raman_active": true, "kinetic_energy": "O 98%", "motion": "bends PO₄ groups"}, {"frequency_cm-1": 474, "symmetry": "A", "relative_intensity": 2, "raman_active": true, "kinetic_energy": "O 87%", "motion": "bends PO₄ groups"}, {"frequency_cm-1": 511, "symmetry": "A", "relative_intensity": 14, "raman_active": true, "kinetic_energy": "O 75%, P 25%", "motion": "bends PO₄ groups"}, {"frequency_cm-1": 538, "symmetry": "A", "relative_intensity": 14, "raman_active": true, "kinetic_energy": "O 60%, P 34%", "motion": "bends PO₄ groups"}, {"frequency_cm-1": 577, "symmetry": "A", "relative_intensity": 28, "raman_active": true, "kinetic_energy": "O 77%, P 22%", "motion": "bends PO₄ groups"}, {"frequency_cm-1": 903, "symmetry": "A", "relative_intensity": 48, "raman_active": true, "kinetic_energy": "O 78%, P 22%", "motion": "stretches P–O"}, {"frequency_cm-1": 949, "symmetry": "A", "relative_intensity": 46, "raman_active": true, "kinetic_energy": "O 75%, P 25%", "motion": "stretches P–O"}, {"frequency_cm-1": 993, "symmetry": "A", "relative_intensity": 81, "raman_active": true, "kinetic_energy": "O 58%, P 42%", "motion": "stretches P–O antisymmetrically"}, {"frequency_cm-1": 1035, "symmetry": "A", "relative_intensity": 100, "raman_active": true, "kinetic_energy": "O 69%, P 31%", "motion": "stretches P–O antisymmetrically"}]}, "structure": {"cell": {"a": 4.943, "b": 4.941, "c": 5.217, "alpha": 63.92, "beta": 63.77, "gamma": 84.57}, "sites": [["Ag", "1a", 0, 0, 0], ["Ag", "1a", 0.2493, 0.817, 0.4754], ["Cu", "1a", 0.3914, 0.6081, 0.032], ["P", "1a", 0.6972, 0.2441, 0.5153], ["O", "1a", 0.0062, 0.4254, 0.3734], ["O", "1a", 0.4409, 0.3694, 0.7192], ["O", "1a", 0.6313, 0.2416, 0.2531], ["O", "1a", 0.7284, 0.9109, 0.7309]], "relaxed_in": "r²SCAN", "starting_structure": "a calculated one from the Alexandria database"}, "ground_state": {"method": "r²SCAN", "program": "dft", "energy_above_hull_meV_per_atom": 67, "magnetic_order": "none"}, "notes_on_the_results": {"notes": ["The second strongest line, at 993 cm⁻¹, is 81% as strong as the strongest, so a small error could make them change places.", "The Born charges, as means over directions and each element's atoms, are 1.35 for Ag, 1.11 for Cu, 3.58 for P and −1.85 for O. A line's dipole needn't follow from the mean Born charges, since their principal values run from 0.74 to 1.65 for Cu and from −3.16 to −0.99 for O."]}, "run_times": {"this_property": ["r²SCAN DFPT Γ-point phonons, permittivity and Born charges with their ground state (8 atoms, 240 k-points, further k-points of its own for the field's response): 2.2 min on 16 vCPUs (AMD EPYC)."]}}